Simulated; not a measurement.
{"formula": "Lu", "space_group": "P6_3/mmc", "property": "sound speeds, the Debye temperature, and rough estimates of the thermal conductivity", "method": {"name": "Christoffel's equation for sound, starting from the crystal as relaxed in SCAN", "program": "VASP 6.6.1", "in_general": "The elastic constants, from strained cells in the ground state's own method, give the speeds and the Debye temperature. Cahill's model gives the conductivity of a glass, and Slack's formula a rough one for the crystal, with no scattering calculated and the anharmonicity guessed from Poisson's ratio. In our test on 51 measured crystals, with r²SCAN's elastic constants, Slack's was typically off by a factor of 2.6, either way. The ground state's own program gives the stresses. Our own scripts fit the elastic constants to them, and apply the published formulas."}, "caution": "Some of these results are doubtful; see the notes after them.", "structure": {"cell": {"a": 3.457, "c": 5.448}, "sites": [["Lu", "2c", "1/3", "2/3", 0.25]], "relaxed_in": "SCAN", "starting_structure": "a measured one from the Crystallography Open Database"}, "values": {"longitudinal_sound_speed_of_a_polycrystal_in_km/s": null, "shear_sound_speed_of_a_polycrystal_in_km/s": null, "Debye_mean_of_the_sound_speeds_in_km/s": null, "highest_sound_speed_in_any_direction_in_km/s": null, "lowest_sound_speed_in_any_direction_in_km/s": null, "acoustic_impedance_of_a_polycrystal_in_MRayl": null, "Debye_temperature_from_the_elastic_constants_in_K": null, "least_lattice_thermal_conductivity_at_300_K_by_Cahill's_model_in_W/(m_K)": null, "lattice_thermal_conductivity_at_300_K_by_Slack's_formula_in_W/(m_K)": null}, "notes_on_the_results": {"notes": ["Sound, from the elastic constants by VASP's SCAN: not settled. A strained cell lies 1.6 meV per atom lower than it would if its stress were linear in the strain, so the stresses give no reliable elastic constants. That can happen where a strain lets an open shell's orbitals or spins settle into another state, or where the crystal is near an instability."]}, "run_times": {"this_calculation": ["The learned potential PET-OMat, finite-difference Hessian to precondition DFT's relaxation, 5 runs (2 atoms): 1 to 8 s each on 4 vCPUs (Intel Xeon), summing to 18 s.", "VASP, SCAN relaxation in a fixed cell for the elastic constants, 3 runs (2 atoms, 8,640 k-points, spin-polarised): from 24 min (1 step) to 4.2 h (6 steps) on 32 vCPUs, summing to 5.9 h.", "VASP, SCAN relaxation in a fixed cell for the elastic constants, 2 runs (2 atoms, 8,640 k-points, spin-polarised, 1 step): 93 min to 3.2 h each on 16 vCPUs.", "Together these used 264 vCPU-hours."]}}